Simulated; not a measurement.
{"formula": "AgBiAuTe3", "space_group": "P2_1/m", "property": "orbital make-up of the electronic states", "method": {"name": "r²SCAN+rVV10, with Löwdin's projections of the states", "program": "our DFT code", "known_error": "In our tests on 61 crystals, our DFT code and VASP agreed within 0.05 eV on a centre and 1 point on a share nine times in ten, but another choice of orbitals often changes a share by 10 to 60% of itself, and typically moves a centre by 0.1 eV, or by 0.3 for an early metal's d and 0.7 for a metal's p."}, "notes": ["Our DFT code projects the states on free atoms' orbitals, made orthogonal by Löwdin's method, and our own script averages over energy, so counts and shares are approximate.", "A shell's centre is the mean energy of the middle 80% of its filled states, over all its element's atoms, and its marks are the means around their 10% and 90% points. Its count includes its share of the bonds, so a formally empty shell has one too.", "Energies are from the Fermi level, and states are counted down to −12 eV, or −17 for Bi 6s, Bi 6p, Te 5s and Te 5p. A shell may have gaps between its marks, so its centre is a mean and needn't be a level. Weight in a distant band can pull a mark far out, and the centre too.", "Densities of states are of both spins, and are converged to about 5%, except beside narrow peaks and in dips. Those at the Fermi level are averaged over about 0.1 eV, so beside a steep edge they take in its tail.", "The rest of the states lies in shells that aren't named, such as most elements' outer s, or in no orbital, as between the atoms. Most metals' empty p shells aren't projected on, so their neighbours' counts and shares take in part of that weight.", "These states are calculated without spin–orbit coupling, which would split Au 5d, Bi 6p and Te 5p."], "structure": {"cell": {"a": 8.485, "b": 4.387, "c": 9.319, "beta": 98.15}, "sites": [["Ag", "2e", 0.1493, 0.25, 0.1558], ["Bi", "2e", 0.6559, 0.25, 0.1807], ["Au", "2e", 0.5978, 0.25, 0.5069], ["Te", "2e", 0.0906, 0.25, 0.8495], ["Te", "2e", 0.2193, 0.25, 0.462], ["Te", "2e", 0.6143, 0.25, 0.8585]], "relaxed_in": "r²SCAN+rVV10", "starting_structure": "a calculated one from the Alexandria database"}, "values": {"filled_shells": {"Ag 4d": {"electrons_per_atom": 9.8, "centre_eV": -4.32, "lower_mark_eV": -5.0, "upper_mark_eV": -3.0}, "Bi 6s": {"electrons_per_atom": 1.9, "centre_eV": -10.88, "lower_mark_eV": -13.0, "upper_mark_eV": -5.2}, "Bi 6p": {"electrons_per_atom": 2.7, "centre_eV": null, "lower_mark_eV": null, "upper_mark_eV": -1.0}, "Au 5d": {"electrons_per_atom": 9.7, "centre_eV": -4.53, "lower_mark_eV": -6.0, "upper_mark_eV": -2.9}, "Te 5s": {"electrons_per_atom": 1.9, "centre_eV": -11.17, "lower_mark_eV": -12.4, "upper_mark_eV": -6.8}, "Te 5p": {"electrons_per_atom": 4.4, "centre_eV": -2.67, "lower_mark_eV": -5.4, "upper_mark_eV": -0.6}}, "states_at_the_fermi_level_per_eV_per_atom": 0.43, "mean_states_per_eV_per_atom_in_ranges_from_the_fermi_level": {"−1.5 to 0 eV": 0.62, "−0.3 to 0 eV": 0.49, "0 to 0.3 eV": 0.34, "0 to 1.5 eV": 0.23}, "shares_at_the_fermi_level_percent": {"Te 5p": 75, "Ag 4d": 9, "Bi 6p": 5, "Au 5d": 4, "Bi 6s": 2, "Te 5s": 1, "the rest": 4}, "states_at_the_fermi_level_per_eV_per_atom_of_its_element": {"Ag 4d": 0.22, "Bi 6s": 0.051, "Bi 6p": 0.14, "Au 5d": 0.1, "Te 5s": 0.011, "Te 5p": 0.64}}, "ground_state": {"method": "r²SCAN+rVV10", "program": "our DFT code", "energy_above_hull_meV_per_atom": 70, "magnetic_order": "none"}, "notes_on_the_results": {"notes": ["Part of Bi 6p lies far down, among the s bands, which pull its lower mark down to −8.8 eV, and can pull its centre too, which comes out at −3.50 eV, so neither is given as a value.", "Within 1.5 eV of the Fermi level the density of states, per eV and atom and averaged over about 0.1 eV, is highest (0.74) at the lower end of that range. Within 1.5 eV of the Fermi level it is lowest (0.093) at +0.50 eV."]}, "run_times": {"this_property": ["Our DFT code, r²SCAN+rVV10 single point with density of states (12 atoms, 160 k-points, 840-point k-mesh for the density of states): 76 s on 16 vCPUs (Intel Xeon)."]}}